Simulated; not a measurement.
{"formula": "Y9In3O2", "space_group": "P-3m1", "property": "magnetic ground state among collinear orders", "method": {"name": "r²SCAN", "program": "dft", "known_error": "On metals with no moment on V to Ni or in an f shell in our tests, it told rightly whether a magnet has a net moment or is an antiferromagnet in 4 of 7, gave moments to 7 of 18 that have no magnetic order, and made weak magnets' moments several times too large. Its competing phases and elements may have used one too. Put on one zero, their energies agreed within 0.13 meV per atom in nine of ten, but about one magnetic run in fifty ended in another state."}, "notes": ["The moments are spins alone, and a site's is that within a sphere whose radius is about 0.4 of its atom's shortest bond.", "A label such as Y2 counts that element's sites, in the structure's order.", "The polarisation is averaged over about 0.1 eV."], "caution": "Some of these results are doubtful; see the notes after them.", "values": {"magnetic_order": "ferromagnetic", "kind_of_order_is_decided_in_this_method": false, "net_moment_μB_per_formula_unit": 3.27, "magnetisation_T": 0.11, "site_moments_μB": {"Y2": 0.16, "In2": -0.03}, "spin_polarisation_at_fermi_level_percent": 15, "list_of_orders": [{"order": "parallel spins", "energy_meV_per_magnetic_atom": 0}, {"order": "spins opposed in 1/5 of the Y2–Y2 pairs at 5.90 Å", "energy_meV_per_magnetic_atom": 2.7}, {"order": "no moments", "energy_meV_per_magnetic_atom": 23}]}, "structure": {"cell": {"a": 6.819, "c": 8.356}, "sites": [["Y", "3e", 0.5, 0, 0], ["Y", "6i", 0.1676, 0.8324, 0.3323], ["In", "1a", 0, 0, 0], ["In", "2d", "1/3", "2/3", 0.6672], ["O", "2d", "1/3", "2/3", 0.1579]], "relaxed_in": "r²SCAN", "starting_structure": "a calculated one from the Alexandria database"}, "ground_state": {"method": "r²SCAN", "program": "dft", "energy_above_hull_meV_per_atom": 35}, "notes_on_the_results": {"notes": ["By their coarse meshes of k-points, the list's energies can be several meV off.", "The magnetic order is undecided, since the lowest states are too close to rank with confidence. One of them has opposed spins and no net moment, and the values are for another. DFT often gives a metal weak moments that the real one lacks, so this one's may not be real.", "This is the lowest state found from 15 collinear starts. The list's distances and energies, per magnetic atom, are from rougher runs with fewer k-points, on the structure relaxed from parallel spins. With the full k-points, and relaxed only where that promised a gain, the best other state lies 3.3 meV per magnetic atom higher. The atoms that count as magnetic here are 2/3 of the Y."]}}